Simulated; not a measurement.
{"formula": "C13H22B2N2Zn", "space_group": "P-1", "property": "orbital make-up of the electronic states", "method": {"name": "r²SCAN+rVV10, with Löwdin's projections of the states", "program": "our DFT code", "known_error": "In our tests on 61 crystals, our DFT code and VASP agreed within 0.05 eV on a centre and 1 point on a share nine times in ten, but another choice of orbitals often changes a share by 10 to 60% of itself, and typically moves a centre by 0.1 eV, or by 0.3 for an early metal's d and 0.7 for a metal's p."}, "notes": ["Our DFT code projects the states on free atoms' orbitals, made orthogonal by Löwdin's method, and our own script averages over energy, so counts and shares are approximate.", "A shell's centre is the mean energy of the middle 80% of its filled states, over all its element's atoms, and its marks are the means around their 10% and 90% points. Its count includes its share of the bonds, so a formally empty shell has one too.", "What a shell has below the lowest energy that is counted, as in the 2s bands of N, O and F, is left out, so its count can be short.", "In our tests against measurement (in arXiv:1505.05245 and arXiv:2007.11150), r²SCAN put the d states of Zn and Cd 1.6 to 3.2 eV too high.", "Energies are from the valence-band top, and states are counted down to −12 eV, or −17 for Zn 3d. A shell may have gaps between its marks, so its centre is a mean and needn't be a level. Weight in a distant band can pull a mark far out, and the centre too.", "The shares of the highest filled and the lowest empty state are means over any states that are degenerate with them. Those within 0.3 eV can differ, since a flatter band nearby can outweigh that state.", "The rest of the states lies in shells that aren't named, such as most elements' outer s, or in no orbital, as between the atoms. Most metals' empty p shells aren't projected on, so their neighbours' counts and shares take in part of that weight.", "The remaining notes are on the crystal's structure and ground state.", "The gap in r²SCAN+rVV10 is typically 20 to 30% too narrow, by our tests."], "structure": {"cell": {"a": 5.116, "b": 10.741, "c": 12.711, "alpha": 93.07, "beta": 90.66, "gamma": 94.55}, "sites": [["N", "2i", 0.2287, 0.2599, 0.1271], ["N", "2i", 0.2366, 0.256, 0.3921], ["H", "2i", 0.051, 0.0841, 0.4198], ["H", "2i", 0.1015, 0.4632, 0.8129], ["H", "2i", 0.0644, 0.0821, 0.0881], ["H", "2i", 0.139, 0.4621, 0.6525], ["H", "2i", 0.1575, 0.4612, 0.2765], ["H", "2i", 0.0892, 0.7319, 0.3399], ["H", "2i", 0.1135, 0.9825, 0.7516], ["H", "2i", 0.0956, 0.7238, 0.1325], ["H", "2i", 0.2279, 0.6132, 0.7422], ["H", "2i", 0.2406, 0.8361, 0.6666], ["H", "2i", 0.2194, 0.8827, 0.1469], ["H", "2i", 0.2456, 0.8389, 0.8271], ["H", "2i", 0.2229, 0.8893, 0.3379], ["H", "2i", 0.2484, 0.5971, 0.4738], ["H", "2i", 0.2811, 0.5836, -0.0041], ["H", "2i", 0.3293, 0.0504, 0.5766], ["H", "2i", 0.3414, 0.0503, 0.9303], ["H", "2i", 0.3864, 0.1824, 0.7569], ["H", "2i", 0.4962, 0.9436, 0.7498], ["H", "2i", 0.416, 0.4364, 0.153], ["H", "2i", 0.4489, 0.4254, 0.3767], ["H", "2i", 0.4712, 0.6627, 0.2384], ["Zn", "2i", 0.0051, 0.2747, 0.2607], ["B", "2i", 0.0727, 0.5165, 0.7325], ["B", "2i", 0.2694, 0.9027, 0.7492], ["C", "2i", 0.2066, 0.1528, 0.4473], ["C", "2i", 0.21, 0.1541, 0.0653], ["C", "2i", 0.275, 0.7863, 0.14], ["C", "2i", 0.2717, 0.792, 0.3395], ["C", "2i", 0.3627, 0.1345, 0.5334], ["C", "2i", 0.3655, 0.1368, 0.9787], ["C", "2i", 0.4035, 0.6696, 0.4935], ["C", "2i", 0.4069, 0.3516, 0.1025], ["C", "2i", 0.4259, 0.6599, 0.9817], ["C", "2i", 0.4286, 0.3431, 0.4223], ["C", "2i", 0.4262, 0.7607, 0.2403], ["C", "2i", 0.435, 0.7757, 0.4352], ["C", "2i", 0.4431, 0.7695, 0.0458]], "relaxed_in": "r²SCAN+rVV10", "starting_structure": "a measured one from the Crystallography Open Database"}, "values": {"filled_shells": {"N 2p": {"electrons_per_atom": 3.7, "centre_eV": -3.75, "lower_mark_eV": -8.9, "upper_mark_eV": -0.4}, "H 1s": {"electrons_per_atom": 0.8, "centre_eV": -3.54, "lower_mark_eV": -8.2, "upper_mark_eV": -0.5}, "Zn 3d": {"electrons_per_atom": 10.0, "centre_eV": -4.27, "lower_mark_eV": -5.1, "upper_mark_eV": -2.6}, "B 2p": {"electrons_per_atom": 2.9, "centre_eV": -0.88, "lower_mark_eV": -3.0, "upper_mark_eV": -0.2}, "C 2p": {"electrons_per_atom": 2.9, "centre_eV": -3.95, "lower_mark_eV": -8.8, "upper_mark_eV": -0.4}}, "shares_within_0.3_eV_of_the_valence_band_top_percent": {"C 2p": 53, "H 1s": 17, "B 2p": 16, "N 2p": 8, "Zn 3d": 3, "the rest": 2}, "shares_within_0.3_eV_of_the_conduction_band_bottom_percent": {"C 2p": 68, "N 2p": 23, "H 1s": 2, "the rest": 6}, "shares_of_the_highest_filled_state_percent": {"C 2p": 86, "H 1s": 6, "B 2p": 6, "N 2p": 1, "the rest": 1}, "shares_of_the_lowest_empty_state_percent": {"C 2p": 67, "N 2p": 23, "H 1s": 2, "B 2p": 1, "the rest": 7}}, "ground_state": {"method": "r²SCAN+rVV10", "program": "our DFT code", "energy_above_hull_meV_per_atom": 253, "magnetic_order": "none"}, "notes_on_the_results": {"notes": ["The remaining notes are on the crystal's structure and ground state.", "Its volume ends 6% smaller than in the measured structure from which it began. The calculation leaves out thermal and zero-point expansion."]}, "run_times": {"this_property": ["Our DFT code, r²SCAN+rVV10 single point with density of states (80 atoms, 45 k-points, 330-point k-mesh for the density of states): 3.5 min on 16 vCPUs (AMD EPYC)."]}}